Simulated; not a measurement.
{"formula": "CePt", "space_group": "Cmcm", "property": "relaxed structure and ground state", "method": {"name": "HSEsol", "program": "dft", "in_general": "The crystal is relaxed with density functional theory in a plane-wave PAW code, using HSEsol, a hybrid of PBEsol with a quarter of exact exchange at short range, with spin. DFT starts from a learned potential's guess (PET-MAD or PET-OMat) where that lies near the starting structure, and from the starting structure too where the guess goes far. A few collinear magnetic orders are tried wherever a moment survives, and the relaxation keeps the starting symmetry unless such an order lowers it. All this is at 0 K, for perfectly ordered crystals, without zero-point energy, spin–orbit coupling, a Hubbard U or long-range dispersion forces. Here r²SCAN relaxes each crystal first and searches its magnetic orders. HSEsol then relaxes it again on a coarser k-mesh, and its energy is corrected to the usual mesh by the change that r²SCAN shows between the two. In HSE06, where we tested it, that leaves an error of about 2 meV per atom in an insulator, and up to 20 in a metal. Where both functionals give a crystal no moments and a gap of over 0.15 eV, and r²SCAN shows that the coarser mesh displaces its structure, that is corrected in the same way.", "caveats": ["Elemental Ce has several states of the f electrons in HSEsol, and we haven't checked that the lowest is found. So a formation energy is less sure than usual.", "HSEsol keeps HSE06's screening length, which HSE06's authors chose partly by its agreement with 13 solids' measured band gaps."]}, "notes": ["Ce's 4f electrons are in the valence. Functionals often place such levels poorly, and we haven't tested HSEsol on them.", "HSEsol began from r²SCAN's result, and ran on a coarser k-mesh. Its energy is corrected to the usual mesh by the change that r²SCAN shows between the two, which in a metal leaves it uncertain by 5 to 20 meV per atom.", "Elemental Ce has several states of the f electrons in HSEsol, and we haven't checked that the lowest is found. So a formation energy is less sure than usual."], "structure": {"cell": {"a": 3.887, "b": 10.82, "c": 4.529}, "sites": [["Ce", "4c", 0, 0.1365, 0.25], ["Pt", "4c", 0, 0.4113, 0.25]], "relaxed_in": "HSEsol", "starting_structure": "a measured one from the Crystallography Open Database", "before_relaxation": {"space_group": "Cmcm", "cell": {"a": 3.884, "b": 10.845, "c": 4.516}, "sites": [["Ce", "4c", 0, 0.1362, 0.25], ["Pt", "4c", 0, 0.414, 0.25]]}}, "values": {"volume_Å3_per_atom": 23.8, "density_g_per_cm3": 11.69, "formation_energy_eV_per_atom": -1.275, "band_gap_eV": 0.0, "magnetic_order": "ferromagnetic", "net_spin_moment_μB_per_formula_unit": 1.08, "largest_atomic_spin_moment_μB": 1.0}, "measured": ["Measured at an unlisted temperature: a = 3.884 Å, b = 10.845 Å and c = 4.516 Å (Blanco et al., Journal of Magnetism and Magnetic Materials 108, 51, 1992; COD 1539783). The relaxed volume is 0.1% larger. In the measured cell, the relaxed fractional coordinates put every atom within 0.03 Å of its measured place."], "notes_on_the_results": {"notes": ["Relaxed CePt: space group Cmcm, 4 atoms in the primitive cell, 23.80 Å³ per atom, 11.69 g/cm³", "Neighbours: Ce has 7 Pt (1 at 2.97, 4 at 3.03 and 2 at 3.12 Å) and 8 Ce (2 at 3.72, 4 at 3.86 and 2 at 3.89 Å). Pt has 2 Pt at 2.97 Å and 7 Ce (1 at 2.97, 4 at 3.03 and 2 at 3.12 Å).", "Formation energy: −1.275 eV per atom, from fcc Ce (space group Fm-3m, ferromagnetic in the lowest state that our search found in HSEsol) and fcc Pt (space group Fm-3m, ferromagnetic in the lowest state that our search found in HSEsol, unlike the real metal).", "Magnetism: undecided, since HSEsol can't rank its best parallel and opposed orders. The results here are for the one that is ferromagnetic, with a net moment of 1.08 μB per formula unit (μ₀M = 0.265 T). The moments within atomic spheres, whose radii are about 0.4 of each atom's shortest bond and so grow with it, are Ce 1.00 μB. r²SCAN searched the magnetic orders from ten collinear starts, and its best with opposed spins was then relaxed in HSEsol too. In HSEsol that lies 0.4 meV per Ce above parallel spins, give or take 40 on these k-meshes, which is too little to rank them. In r²SCAN itself, the best order with opposed spins lies 2.5 meV per Ce above parallel spins.", "The d or f electrons can settle in several states. Started with a U on them, they end 22 meV per atom lower than from the usual start, before HSEsol moves any atom, and that state is given. The U itself isn't in the result.", "r²SCAN had relaxed the crystal to 24.11 Å³ per atom.", "Band gap (HSEsol): none, so it is a metal."]}, "run_times": {"this_calculation": ["r²SCAN single point, 11 runs: from 16 s (4 atoms, 320 k-points, light settings) to 4.7 min (8 atoms, 160 k-points, spin-polarised, light settings) on 4 vCPUs, summing to 18 min.", "r²SCAN single point, 6 runs (spin-polarised): from 20 s (8 atoms, 192 k-points, light settings) to 49 s (4 atoms, 2,160 k-points) on 16 vCPUs, summing to 3.6 min.", "r²SCAN relaxation, 3 runs (spin-polarised): from 2.2 min (8 atoms, 1,080 k-points, 6 steps) to 5.3 min (4 atoms, 2,160 k-points, 8 steps) on 16 vCPUs, summing to 10 min.", "HSEsol single point, 4 runs (spin-polarised): from 1.9 min (4 atoms, 288 k-points) to 34 min (8 atoms, 144 k-points) on 16 vCPUs, summing to 61 min.", "PBEsol+U single point, 4 runs (spin-polarised): from 5 s (4 atoms, 36 k-points) to 17 s (8 atoms, 18 k-points) on 4 vCPUs, summing to 38 s.", "PBEsol+U search for the lowest filling of the orbitals, 2 runs (spin-polarised, light settings): 9 s (4 atoms, 36 k-points) and 26 s (8 atoms, 18 k-points) on 4 vCPUs (Intel Xeon).", "HSEsol relaxation, 2 runs (spin-polarised, 10 steps): 15 min (4 atoms, 288 k-points) and 52 min (8 atoms, 144 k-points) on 16 vCPUs.", "Together these used 39 vCPU-hours."]}}